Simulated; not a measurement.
{"formula": "SnV4Se8", "space_group": "F-43m", "property": "magnetocrystalline anisotropy and orbital moments", "method": {"name": "r²SCAN with spin–orbit coupling, by second variation with a local stand-in for r²SCAN's exchange–correlation kernel in the spins' response", "program": "dft", "known_error": "We haven't tested its orbital moments against measurements."}, "notes": ["Orbital moments are means over a site's atoms, within atomic spheres, in second variation, and positive where parallel to the atom's spin.", "The finest k-mesh has 125 points, with 163 empty bands and a smearing of 0.1 eV.", "An element's sites are numbered as they come in the structure.", "The remaining notes are on the crystal's structure and ground state.", "Without a U, r²SCAN can turn an insulating sulfide or selenide with moments into a metal, as r²SCAN did GaV₄S₈ in our tests, though most such metals had no gap in HSE06 either.", "r²SCAN can give a metal moments that are too large, or that the real one lacks, and can choose the wrong order."], "caution": "The crystal's structure or ground state is in some doubt; see the notes after the results.", "structure": {"cell": {"a": 10.546}, "sites": [["Sn", "4a", 0, 0, 0], ["V", "16e", 0.3913, 0.3913, 0.3913], ["Se", "16e", 0.141, 0.141, 0.141], ["Se", "16e", 0.6248, 0.6248, 0.6248]], "relaxed_in": "r²SCAN", "starting_structure": "a calculated one, made by putting other elements into a structure from the Materials Project or the Crystallography Open Database and relaxing it with the learned potential PET-OMat"}, "values": {"anisotropy_constant_MJ_per_m3": null, "spin_magnetisation_T": 0.31, "orbital_moments_μB": {"spins along a": {"V": -0.024, "Se2": 0.006}}}, "ground_state": {"method": "r²SCAN", "program": "dft", "energy_above_hull_meV_per_atom": 12, "magnetic_order": "ferromagnetic"}, "notes_on_the_results": {"notes": ["Spin–orbit coupling is added to the collinear state by second variation. In r²SCAN the spin moments within atomic spheres are Sn 0.03, V 1.85, Se1 −0.08, Se2 −0.13 μB.", "The crystal and its order are cubic, so to second order in the coupling no direction is favoured. The fourth-order constant that is left isn't calculated. In a metal it is usually some hundredths of a MJ/m³, but can be much more where an atom has a large orbital moment.", "The remaining notes are on the crystal's structure and ground state.", "Spin–orbit coupling takes the ground state's density of states at the Fermi level from 1.13 to 0.81 per eV per atom. So large a change may come from a sharp peak, and is then unreliable."]}, "run_times": {"this_property": ["r²SCAN single point with force-theorem magnetic anisotropy (13 atoms, 5×5×5 k-mesh, spin-polarised): 2.1 min on 4 vCPUs (AMD EPYC)."]}}